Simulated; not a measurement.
{"formula": "Ba2CaB6O12", "space_group": "R-3", "property": "phonon spectrum", "method": {"name": "harmonic phonons by finite displacements in r²SCAN", "program": "The DFT code for the forces and phonopy 4.13 for the interpolation, with our own scripts for the force constants and sums", "known_error": "In our tests of r²SCAN on insulators without moments, the highest optical frequency at Γ, without any longitudinal shift, was typically 1.3% from the measured one (91 crystals) and the entropy at 298 K 1.2% (62), with nine in ten within about 6 and 4%, but one soft polar mode was 30% too low."}, "notes": ["The force constants are from frozen waves at 4 distinct wavevectors, on a superlattice that is at least 14 Å across.", "The LO–TO splitting is from Born charges and ε∞ found by perturbation theory with r²SCAN.", "The sums over the modes are given whether or not the crystal survives to each temperature, and leave out anharmonicity and thermal expansion.", "An instability between the calculated wavevectors could be missed, as could a weak one to a uniform strain.", "The Debye temperature is that of a Debye spectrum with the same mean frequency, and can lie far from the usual one, which rests on the sound waves.", "The dispersion's lines are in the reciprocal axes of the conventional cell, and run from Γ up to the wave that doubles the primitive cell. A point with * is interpolated, which is least sure for the lowest branches, and can make a real mode imaginary. At ζ = 0 the longitudinal modes have their shift for that direction.", "Wavevectors q are in the reciprocal axes of the conventional cell.", "The remaining notes are on the crystal's structure and ground state.", "The gap in r²SCAN is typically 20 to 30% too narrow, by our tests."], "values": {"has_imaginary_modes": false, "highest_frequency_cm-1": 1542, "optical_frequencies_at_gamma_cm-1": [91, 96, 96, 112, 112, 114, 123, 123, 130, 130, 136, 147, 147, 186, 190, 190, 196, 221, 233, 233, 252, 252, 305, 309, 402, 402, 406, 406, 485, 485, 490, 490, 604, 606, 640, 646, 685, 685, 704, 704, 705, 753, 779, 780, 965, 965, 972, 972, 1116, 1116, 1238, 1238, 1245, 1245, 1416, 1416, 1421, 1421, 1513, 1538], "frequencies_at_zone_boundary_cm-1": {"q = (1/2, 0, 1/2)": [41, 75, 75, 93, 94, 96, 101, 119, 122, 123, 135, 137, 142, 154, 157, 160, 169, 184, 185, 195, 208, 224, 255, 256, 269, 273, 308, 404, 406, 414, 415, 482, 483, 489, 490, 605, 609, 637, 639, 683, 688, 703, 706, 715, 750, 779, 780, 967, 969, 973, 976, 1116, 1116, 1237, 1245, 1246, 1294, 1416, 1416, 1435, 1495, 1520, 1540], "q = (0, 0, 3/2)": [46, 46, 60, 60, 84, 85, 104, 104, 119, 119, 130, 134, 134, 139, 152, 152, 175, 193, 202, 202, 215, 215, 223, 261, 261, 307, 354, 403, 403, 406, 406, 486, 486, 489, 489, 600, 609, 642, 644, 684, 684, 705, 705, 739, 764, 779, 780, 966, 966, 971, 971, 1116, 1116, 1222, 1222, 1262, 1262, 1411, 1411, 1427, 1427, 1524, 1534], "q = (0, 1/2, 1)": [64, 75, 79, 79, 90, 98, 104, 108, 116, 125, 137, 144, 150, 150, 152, 162, 162, 178, 187, 192, 215, 232, 244, 253, 278, 280, 298, 404, 404, 409, 419, 480, 486, 488, 490, 605, 610, 637, 638, 682, 690, 703, 707, 720, 751, 779, 780, 967, 970, 973, 975, 1116, 1116, 1222, 1252, 1270, 1279, 1413, 1417, 1441, 1465, 1524, 1538]}, "dispersion_cm-1": {"(ζ, 0, 0)": {"ζ = 0": [0, 0, 0, 91, 96, 96, 112, 114, 114, 123, 130, 130, 136, 142, 147, 147, 186, 190, 196, 206, 221, 233, 233, 252, 276, 305, 309, 402, 406, 406, 418, 485, 485, 490, 491, 604, 606, 640, 646, 685, 685, 704, 705, 705, 753, 779, 780, 965, 969, 972, 972, 1116, 1116, 1238, 1238, 1245, 1297, 1416, 1421, 1421, 1513, 1525, 1538], "ζ = 3/4*": [58, 61, 72, 79, 86, 93, 101, 109, 116, 123, 130, 137, 141, 143, 149, 156, 178, 186, 196, 199, 209, 220, 238, 259, 267, 291, 329, 404, 405, 408, 413, 483, 485, 486, 490, 603, 611, 639, 642, 684, 686, 704, 707, 726, 754, 779, 780, 966, 968, 972, 974, 1116, 1116, 1229, 1233, 1258, 1282, 1412, 1422, 1428, 1452, 1522, 1537], "ζ = 3/2": [64, 75, 79, 79, 90, 98, 104, 108, 116, 125, 137, 144, 150, 150, 152, 162, 162, 178, 187, 192, 215, 232, 244, 253, 278, 280, 298, 404, 404, 409, 419, 480, 486, 488, 490, 605, 610, 637, 638, 682, 690, 703, 707, 720, 751, 779, 780, 967, 970, 973, 975, 1116, 1116, 1222, 1252, 1270, 1279, 1413, 1417, 1441, 1465, 1524, 1538]}, "(ζ, ζ, 0)": {"ζ = 0": [0, 0, 0, 91, 96, 96, 112, 114, 114, 123, 130, 130, 136, 142, 147, 147, 186, 190, 196, 206, 221, 233, 233, 252, 276, 305, 309, 402, 406, 406, 418, 485, 485, 490, 491, 604, 606, 640, 646, 685, 685, 704, 705, 705, 753, 779, 780, 965, 969, 972, 972, 1116, 1116, 1238, 1238, 1245, 1297, 1416, 1421, 1421, 1513, 1525, 1538], "ζ = 1/3*": [52, 68, 80, 90, 93, 95, 103, 119, 124, 136, 139, 143, 145, 150, 153, 158, 168, 169, 190, 194, 201, 235, 240, 266, 270, 275, 298, 403, 407, 410, 419, 483, 485, 488, 489, 604, 610, 635, 637, 683, 688, 703, 708, 716, 750, 779, 780, 967, 970, 974, 976, 1116, 1116, 1230, 1246, 1268, 1284, 1413, 1416, 1439, 1482, 1521, 1540], "ζ = 1/2": [64, 75, 79, 79, 90, 98, 104, 108, 116, 125, 137, 144, 150, 150, 152, 162, 162, 178, 187, 192, 215, 232, 244, 253, 278, 280, 298, 404, 404, 409, 419, 480, 486, 488, 490, 605, 610, 637, 638, 682, 690, 703, 707, 720, 751, 779, 780, 967, 970, 973, 975, 1116, 1116, 1222, 1252, 1270, 1279, 1413, 1417, 1441, 1465, 1524, 1538]}, "(0, 0, ζ)": {"ζ = 0": [0, 0, 0, 91, 96, 96, 112, 112, 123, 123, 130, 130, 136, 139, 147, 147, 186, 190, 190, 197, 227, 233, 233, 252, 252, 309, 354, 402, 402, 406, 406, 485, 485, 490, 490, 604, 606, 640, 646, 685, 685, 704, 704, 753, 753, 779, 780, 965, 965, 972, 972, 1116, 1116, 1238, 1238, 1245, 1245, 1416, 1416, 1421, 1421, 1513, 1538], "ζ = 3/4*": [26, 26, 52, 82, 82, 91, 107, 107, 118, 118, 134, 136, 136, 139, 150, 150, 180, 194, 194, 197, 224, 224, 224, 257, 257, 308, 354, 403, 403, 406, 406, 486, 486, 490, 490, 602, 608, 641, 645, 685, 685, 705, 705, 743, 761, 779, 780, 966, 966, 972, 972, 1116, 1116, 1227, 1227, 1256, 1256, 1413, 1413, 1425, 1425, 1518, 1537], "ζ = 3/2": [46, 46, 60, 60, 84, 85, 104, 104, 119, 119, 130, 134, 134, 139, 152, 152, 175, 193, 202, 202, 215, 215, 223, 261, 261, 307, 354, 403, 403, 406, 406, 486, 486, 489, 489, 600, 609, 642, 644, 684, 684, 705, 705, 739, 764, 779, 780, 966, 966, 971, 971, 1116, 1116, 1222, 1222, 1262, 1262, 1411, 1411, 1427, 1427, 1524, 1534]}}, "density_of_states": {"bin_width_cm-1": 100, "percent_of_modes": [10, 22, 10, 1, 13, 0, 10, 10, 0, 6, 0, 3, 6, 0, 6, 3]}, "mean_frequency_cm-1": 574, "mean_frequency_by_element_cm-1": {"Ba": 96, "Ca": 227, "B": 908, "O": 515}, "debye_temperature_of_the_mean_frequency_K": 1101, "widest_gap_cm-1": 185, "branch_groups": [{"branches": 27, "range_cm-1": [0, 354], "kinetic_energy_percent": {"O": 58, "Ba": 22, "Ca": 11}}, {"branches": 4, "range_cm-1": [402, 419], "kinetic_energy_percent": {"O": 97}}, {"branches": 4, "range_cm-1": [480, 491], "kinetic_energy_percent": {"O": 79, "B": 20}}, {"branches": 2, "range_cm-1": [601, 611], "kinetic_energy_percent": {"O": 67, "B": 33}}, {"branches": 2, "range_cm-1": [635, 646], "kinetic_energy_percent": {"O": 74, "B": 26}}, {"branches": 2, "range_cm-1": [682, 690], "kinetic_energy_percent": {"B": 85, "O": 15}}, {"branches": 4, "range_cm-1": [703, 764], "kinetic_energy_percent": {"B": 77, "O": 23}}, {"branches": 2, "range_cm-1": [778, 780], "kinetic_energy_percent": {"O": 99}}, {"branches": 4, "range_cm-1": [965, 976], "kinetic_energy_percent": {"O": 86, "B": 14}}, {"branches": 2, "range_cm-1": [1116, 1116], "kinetic_energy_percent": {"B": 52, "O": 48}}, {"branches": 4, "range_cm-1": [1222, 1297], "kinetic_energy_percent": {"B": 67, "O": 33}}, {"branches": 5, "range_cm-1": [1411, 1525], "kinetic_energy_percent": {"B": 72, "O": 28}}, {"branches": 1, "range_cm-1": [1534, 1542], "kinetic_energy_percent": {"B": 74, "O": 26}}], "zero_point_energy_meV_per_atom": 106.7, "vibrational_free_energy_meV_per_atom": {"50 K": 106, "100 K": 105, "200 K": 96, "298 K": 81, "600 K": 7, "1000 K": -140}, "vibrational_entropy_J_per_K_mol_atoms": {"50 K": 1.6, "100 K": 5.2, "200 K": 11.7, "298 K": 17.1, "600 K": 29.5, "1000 K": 40.6}, "isochoric_heat_capacity_J_per_K_mol_atoms": {"50 K": 3.3, "100 K": 7.2, "200 K": 11.8, "298 K": 15.0, "600 K": 20.4, "1000 K": 22.9}, "isochoric_specific_heat_at_298_K_J_per_g_K": 0.55, "mean_on_site_force_constant_N_per_m": {"Ba": 91, "Ca": 142, "B": 655, "O": 391}, "rms_displacement_along_one_axis_at_298_K_Å": {"Ba": 0.098, "Ca": 0.093, "B": 0.097, "O": 0.114}, "rms_displacement_along_one_axis_at_0_K_Å": {"Ba": 0.039, "Ca": 0.048, "B": 0.056, "O": 0.063}, "rms_displacement_by_axis_at_298_K_Å": {"Ba": {"c": 0.113, "perpendicular to c": 0.089}, "Ca": {"c": 0.101, "perpendicular to c": 0.089}, "B": {"c": 0.121, "perpendicular to c": 0.083}, "O": {"c": 0.155, "perpendicular to c": 0.087}}}, "structure": {"cell": {"a": 7.174, "c": 17.61}, "sites": [["Ba", "6c", 0, 0, 0.2084], ["Ca", "3a", 0, 0, 0], ["B", "18f", 0.0462, 0.218, 0.5839], ["O", "18f", 0.0009, 0.25, 0.9131], ["O", "18f", 0.0442, 0.2104, 0.4142]], "relaxed_in": "r²SCAN", "starting_structure": "a measured one from the Crystallography Open Database"}, "ground_state": {"method": "r²SCAN", "program": "dft", "energy_above_hull_meV_per_atom": 0, "magnetic_order": "none"}, "notes_on_the_results": {"notes": ["The optical frequencies at Γ are without the shift of the longitudinal modes, which takes none above the highest.", "The zone's boundary is listed only where a wave doubles the cell. The softest mode there has 61% of its kinetic energy on Ba and 28% on O, and moves the atoms mostly along c. O moves furthest."]}, "run_times": {"this_property": ["r²SCAN single point (21 atoms, 4×4×4 k-mesh): 11 s on 4 vCPUs (AMD EPYC).", "r²SCAN single point, 101 runs: from 5 s (21 atoms, 4×4×4 k-mesh) to 26 s (42 atoms, 32 k-points) on 16 vCPUs (AMD EPYC), summing to 26 min.", "r²SCAN DFPT permittivity and Born charges with their ground state (21 atoms, 50 k-points, further k-points of its own for the field's response): 9 s on 16 vCPUs (AMD EPYC).", "phonopy, phonon spectrum and thermal properties from given force constants (21 atoms): 11 s on 4 vCPUs (AMD EPYC).", "phonopy, phonon density of states from given force constants (21 atoms): 6 s on 4 vCPUs (AMD EPYC).", "phonopy, phonon dispersion from given force constants (21 atoms): 2 s on 4 vCPUs (AMD EPYC).", "Together these used 7.1 vCPU-hours."]}}